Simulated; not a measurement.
{"material": "amorphous Sn₆₃Ga₂₂Zn₁₅ oxide", "family": "amorphous oxide semiconductors", "design": {"base": "Sn", "second": "Ga", "second_percent": 22, "third": "Zn", "third_percent": 15, "fourth": null, "fourth_percent": 0}, "nominal_atomic_percent": {"Ga": 8.03, "O": 63.5, "Sn": 22.99, "Zn": 5.47}, "method": "One cell of this glass, which learned potentials quenched from the melt and DFT then relaxed. One cell's values scatter about the glass's. Springs kept the hot anions from pairing. So fast a quench leaves more disorder than a real glass has, and the composition may really crystallise or unmix. VASP then calculated the cells in r²SCAN+rVV10 at one k-point, without spin. A cell counts as relaxed if no force is over 0.15 eV/Å. A learned potential proposes how the ions follow a strain or a field, and directions in which it slides are pinned. That can leave one cell's modulus a fifth too high. The moduli are Voigt's averages, an upper bound. Neighbours are counted within 1.32 times the cation's usual distance to its three nearest anions, and their means are over the cations. The mean bond length averages each kind of bond's median. The formation energy is from the elements' crystals and molecules, whose runs had their own cutoff and k-meshes, with no correction. The electrons' responses are plain r²SCAN's. ε∞ is from our DFT code, by perturbation theory on a 3×3×3 mesh, with the cells as VASP had relaxed them. The ions' part of κ is VASP's, with Born charges from a finite field at one k-point. The spectrum is VASP's, of independent electrons on a 3×3×3 mesh, with the empty bands raised by HSE06's shift. Tauc's line is fitted where α is 30,000 to 200,000 per cm, and no gap is given where it ends well below the cells' lowest transitions. The index is at 633 nm, from our DFT code's ε∞, with that spectrum's dispersion.", "check_against_measurements": {"summary": "Against measurements on dense films and bulk glasses of oxides and oxynitrides, this method's mean error, and its root-mean-square error in a change, were: density 1% low and 5% (45 cases); Young's modulus 18% low and 21% (29 cases); index 1% high and 3% (34 cases); dielectric constant κ 3% low and 37% (76 cases); Tauc gap 13% low and 23% (31 cases, and 1 with no value). Over amorphous materials of all sorts, they were 1% high and 2% for 50 bond lengths, and 1% high and 13% for 53 coordination numbers. No formation energy or thermal conductivity was compared. Those cases had ε∞ from VASP's finite field at one k-point, so the index and κ with our DFT code's ε∞ haven't been compared with measurements.", "properties": {"density": {"bar": "met", "least_change_taken_as_resolved": "12%"}, "Young's modulus": {"bar": "missed, with an error in a change of 21% (23% among films), against a bar of 11% and 64% for predicting no change", "least_change_taken_as_resolved": "26%"}, "refractive index": {"bar": "missed, with an error in a change of 4.1% among films, against a bar of 3.5% and 19% for predicting no change", "least_change_taken_as_resolved": "7%"}, "dielectric constant κ": {"bar": "missed, with an error in a change of 37% (45% among films), against a bar of 15% and 90% for predicting no change", "least_change_taken_as_resolved": "57%"}, "mean bond length": {"bar": "missed, with an error in a change of 2.7% among films, against a bar of 2% and 22% for predicting no change", "least_change_taken_as_resolved": "4%"}, "mean coordination number": {"bar": "missed, with an error in a change of 13% (15% among films), against a bar of 10% and 69% for predicting no change", "least_change_taken_as_resolved": "17%"}}}, "atoms_in_the_cell": {"Ga": 8, "O": 64, "Sn": 23, "Zn": 6}, "density_g_per_cm3": 6.159, "youngs_modulus_gpa": 112.194, "mean_coordination": 5.405, "mean_bond_length_angstrom": 2.031, "formation_energy_ev_per_atom": -1.775, "static_dielectric_constant": 12.89, "refractive_index": 2.079, "bulk_modulus_gpa": 100.247, "shear_modulus_gpa": 42.709, "electronic_dielectric_constant": 4.126, "hse06_gap_between_levels_at_gamma_ev": 2.342, "failures": [], "structure_from_the_learned_potential": {"cubic_cell_side_angstrom": 10.841, "positions_angstrom": {"Ga": [[7.815, 4.475, 4.745], [8.235, 1.395, 6.949], [0.874, 6.564, 5.067], [4.211, 8.839, 0.494], [6.733, 6.469, 2.507], [4.671, 0.009, 2.809], [9.902, 5.483, 2.686], [3.086, 2.319, 5.143]], "O": [[3.719, 9.672, 9.747], [8.334, 9.083, 2.71], [5.864, 7.253, 7.845], [8.569, 2.957, 1.642], [6.511, 7.562, 3.948], [6.715, 5.27, 5.902], [4.625, 1.692, 3.643], [3.255, 3.8, 1.756], [6.62, 0.232, 10.537], [9.273, 3.301, 4.85], [6.525, 8.707, 9.897], [0.776, 9.331, 10.139], [8.176, 6.107, 9.365], [0.951, 4.706, 5.16], [4.53, 1.974, 9.4], [5.275, 5.407, 2.297], [8.982, 8.538, 8.264], [4.57, 7.115, 10.805], [0.294, 7.413, 6.729], [1.158, 4.328, 8.079], [10.767, 6.663, 9.681], [2.395, 9.605, 6.982], [5.467, 9.35, 1.801], [4.189, 3.78, 7.335], [10.054, 6.601, 4.154], [4.111, 7.985, 5.361], [0.235, 4.172, 2.226], [7.429, 2.944, 9.556], [9.048, 9.158, 0.1], [1.15, 8.391, 4.53], [0.652, 0.245, 4.99], [4.035, 1.143, 6.17], [6.689, 2.399, 6.935], [1.859, 2.286, 3.756], [9.414, 1.11, 10.593], [3.126, 10.219, 3.829], [2.062, 1.312, 9.347], [5.402, 4.857, 9.802], [7.213, 8.468, 6.133], [1.437, 1.545, 1.199], [8.105, 5.29, 3.047], [2.064, 6.286, 3.519], [9.709, 2.287, 7.545], [9.484, 9.233, 5.038], [9.462, 4.89, 7.258], [7.958, 0.705, 5.144], [3.778, 0.388, 1.215], [6.802, 3.054, 3.984], [5.384, 10.177, 7.467], [5.48, 2.715, 1.057], [0.156, 10.456, 7.921], [10.317, 7.09, 1.613], [7.269, 7.183, 0.919], [5.671, 10.337, 4.493], [7.324, 0.651, 2.203], [10.222, 1.235, 2.736], [0.504, 9.569, 2.126], [10.371, 3.791, 10.4], [1.706, 2.395, 6.485], [2.847, 8.445, 1.652], [2.686, 3.742, 10.114], [8.094, 0.009, 8.158], [1.994, 6.171, 0.401], [3.737, 3.992, 4.454]], "Sn": [[5.815, 6.994, 5.805], [9.657, 10.295, 9.425], [1.288, 0.441, 3.11], [2.032, 10.243, 8.863], [1.152, 7.998, 0.751], [1.998, 4.298, 3.328], [4.069, 9.991, 5.855], [10.812, 3.519, 6.411], [0.433, 9.499, 6.117], [1.048, 4.994, 9.97], [7.268, 9.539, 0.937], [10.46, 2.369, 1.012], [6.23, 6.654, 9.797], [5.748, 3.366, 8.495], [10.191, 8.472, 3.317], [9.681, 6.715, 7.979], [5.063, 3.509, 2.891], [6.988, 9.088, 7.993], [3.337, 2.12, 0.4], [8.473, 1.845, 3.471], [7.488, 9.496, 4.478], [2.664, 2.882, 8.198], [7.256, 1.928, 0.473]], "Zn": [[5.847, 1.595, 5.316], [5.126, 0.13, 9.271], [3.958, 5.396, 0.606], [9.05, 7.145, 0.004], [2.967, 8.09, 3.597], [9.063, 3.704, 8.912]]}}, "structure_relaxed_by_dft": {"cubic_cell_side_angstrom": 10.825, "positions_angstrom": {"Ga": [[7.813, 4.472, 4.766], [8.227, 1.392, 6.937], [0.886, 6.553, 5.075], [4.208, 8.835, 0.487], [6.718, 6.463, 2.501], [4.678, 0.009, 2.799], [9.886, 5.463, 2.686], [3.09, 2.329, 5.149]], "O": [[3.709, 9.65, 9.708], [8.316, 9.063, 2.71], [5.833, 7.235, 7.84], [8.561, 2.964, 1.631], [6.498, 7.545, 3.958], [6.695, 5.253, 5.931], [4.612, 1.697, 3.636], [3.25, 3.777, 1.757], [6.621, 0.23, 10.519], [9.275, 3.288, 4.838], [6.502, 8.698, 9.888], [0.78, 9.304, 10.117], [8.152, 6.076, 9.326], [0.96, 4.689, 5.153], [4.53, 1.986, 9.365], [5.254, 5.403, 2.294], [8.964, 8.528, 8.244], [4.558, 7.098, 10.791], [0.306, 7.404, 6.735], [1.161, 4.345, 8.056], [10.739, 6.646, 9.648], [2.39, 9.596, 6.968], [5.47, 9.313, 1.811], [4.174, 3.798, 7.306], [10.034, 6.577, 4.17], [4.089, 7.969, 5.357], [0.241, 4.154, 2.215], [7.416, 2.933, 9.529], [9.039, 9.133, 0.097], [1.151, 8.382, 4.521], [0.629, 0.253, 4.991], [4.037, 1.147, 6.183], [6.693, 2.422, 6.904], [1.847, 2.286, 3.767], [9.412, 1.106, 10.575], [3.118, 10.225, 3.824], [2.061, 1.316, 9.338], [5.394, 4.84, 9.78], [7.198, 8.452, 6.13], [1.455, 1.532, 1.201], [8.086, 5.28, 3.054], [2.052, 6.279, 3.498], [9.705, 2.277, 7.543], [9.464, 9.209, 5.046], [9.434, 4.884, 7.204], [7.956, 0.702, 5.137], [3.828, 0.377, 1.171], [6.795, 3.059, 3.98], [5.376, 10.163, 7.445], [5.472, 2.717, 1.052], [0.15, 10.455, 7.908], [10.3, 7.071, 1.618], [7.266, 7.158, 0.906], [5.66, 10.326, 4.493], [7.299, 0.656, 2.21], [10.201, 1.223, 2.726], [0.492, 9.553, 2.132], [10.363, 3.78, 10.377], [1.7, 2.379, 6.491], [2.846, 8.44, 1.66], [2.679, 3.745, 10.1], [8.07, 0.012, 8.149], [1.977, 6.17, 0.402], [3.739, 4.002, 4.453]], "Sn": [[5.797, 6.981, 5.807], [9.638, 10.277, 9.409], [1.284, 0.44, 3.118], [2.023, 10.234, 8.845], [1.147, 7.997, 0.767], [1.996, 4.291, 3.323], [4.059, 9.982, 5.844], [10.8, 3.507, 6.403], [0.427, 9.484, 6.113], [1.045, 4.992, 9.95], [7.265, 9.525, 0.936], [10.454, 2.356, 1.005], [6.216, 6.639, 9.786], [5.746, 3.377, 8.454], [10.169, 8.444, 3.322], [9.652, 6.703, 7.951], [5.062, 3.51, 2.887], [6.971, 9.075, 7.987], [3.339, 2.114, 0.393], [8.459, 1.849, 3.463], [7.478, 9.487, 4.48], [2.667, 2.887, 8.186], [7.241, 1.935, 0.466]], "Zn": [[5.84, 1.61, 5.305], [5.12, 0.137, 9.251], [3.934, 5.385, 0.606], [9.041, 7.109, 10.82], [2.975, 8.072, 3.595], [9.044, 3.707, 8.894]]}}, "run_times": ["r²SCAN response to a field in our DFT code, 4 runs (99 to 101 atoms): 29 to 35 s each on one H100."]}